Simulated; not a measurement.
{"formula": "Ga6SnTe10", "space_group": "C2", "property": "orbital make-up of the electronic states", "method": {"name": "r²SCAN+rVV10, with Löwdin's projections of the states", "program": "our DFT code", "known_error": "In our tests on 61 crystals, our DFT code and VASP agreed within 0.05 eV on a centre and 1 point on a share nine times in ten, but another choice of orbitals often changes a share by 10 to 60% of itself, and typically moves a centre by 0.1 eV, or by 0.3 for an early metal's d and 0.7 for a metal's p."}, "notes": ["Our DFT code projects the states on free atoms' orbitals, made orthogonal by Löwdin's method, and our own script averages over energy, so counts and shares are approximate.", "A shell's centre is the mean energy of the middle 80% of its filled states, over all its element's atoms, and its marks are the means around their 10% and 90% points. Its count includes its share of the bonds, so a formally empty shell has one too.", "Energies are from the valence-band top, and states are counted down to −17 eV. A shell may have gaps between its marks, so its centre is a mean and needn't be a level. Weight in a distant band can pull a mark far out, and the centre too.", "The shares of the highest filled and the lowest empty state are means over any states that are degenerate with them. Those within 0.3 eV can differ, since a flatter band nearby can outweigh that state.", "The rest of the states lies in shells that aren't named, such as most elements' outer s, or in no orbital, as between the atoms.", "These states are calculated without spin–orbit coupling, which would split Sn 5p and Te 5p.", "The remaining notes are on the crystal's structure and ground state.", "Without spin–orbit coupling, a narrow gap in r²SCAN+rVV10 of a compound of Sb, Te, Hg or Tl can be too wide as well as too narrow.", "With spin–orbit coupling a gap in r²SCAN+rVV10 is usually too narrow, so it needn't be nearer the real one than the gap without."], "caution": "The crystal's structure or ground state is in some doubt; see the notes after the results.", "structure": {"cell": {"a": 14.522, "b": 14.501, "c": 10.249, "beta": 89.99}, "sites": [["Ga", "4c", 0.0413, 0, 0.3364], ["Ga", "4c", 0.0446, 0.5177, 0.8294], ["Ga", "4c", 0.1414, 0.1982, 0.5748], ["Ga", "4c", 0.2091, 0.5834, 0.1195], ["Ga", "4c", 0.2198, 0.8664, 0.1631], ["Ga", "4c", 0.2467, 0.6287, 0.7458], ["Sn", "4c", 0.1371, 0.3456, 0.2473], ["Te", "2a", 0, 0.3917, 0], ["Te", "2b", 0, 0.3002, 0.5], ["Te", "4c", 0.0597, 0.8321, 0.2608], ["Te", "4c", 0.087, 0.1237, 0.1643], ["Te", "4c", 0.098, 0.5535, 0.3188], ["Te", "4c", 0.1209, 0.6687, 0.9289], ["Te", "4c", 0.1288, 0.018, 0.5684], ["Te", "4c", 0.1698, 0.2184, 0.8311], ["Te", "4c", 0.1796, 0.466, 0.6713], ["Te", "4c", 0.2011, 0.9286, 0.9208], ["Te", "4c", 0.2174, 0.7541, 0.5663]], "relaxed_in": "r²SCAN+rVV10", "starting_structure": "a calculated one from the Materials Project"}, "values": {"filled_shells": {"Ga 4s": {"electrons_per_atom": 1.2, "centre_eV": -7.12, "lower_mark_eV": -12.2, "upper_mark_eV": -4.2}, "Ga 4p": {"electrons_per_atom": 1.9, "centre_eV": null, "lower_mark_eV": null, "upper_mark_eV": -1.8}, "Sn 5s": {"electrons_per_atom": 1.9, "centre_eV": -5.78, "lower_mark_eV": -8.0, "upper_mark_eV": -0.5}, "Sn 5p": {"electrons_per_atom": 1.8, "centre_eV": null, "lower_mark_eV": null, "upper_mark_eV": -1.2}, "Te 5s": {"electrons_per_atom": 1.7, "centre_eV": -11.02, "lower_mark_eV": -12.4, "upper_mark_eV": -6.0}, "Te 5p": {"electrons_per_atom": 4.2, "centre_eV": -2.65, "lower_mark_eV": -5.8, "upper_mark_eV": -0.9}}, "shares_within_0.3_eV_of_the_valence_band_top_percent": {"Te 5p": 76, "Sn 5s": 15, "Ga 4p": 3, "Sn 5p": 2, "Ga 4s": 1, "Te 5s": 1, "the rest": 2}, "shares_within_0.3_eV_of_the_conduction_band_bottom_percent": {"Te 5p": 40, "Ga 4s": 31, "Ga 4p": 12, "Sn 5p": 6, "Te 5s": 5, "the rest": 6}, "shares_of_the_highest_filled_state_percent": {"Te 5p": 79, "Sn 5s": 14, "Ga 4p": 3, "Ga 4s": 1, "Sn 5p": 1, "Te 5s": 1, "the rest": 2}, "shares_of_the_lowest_empty_state_percent": {"Te 5p": 37, "Ga 4s": 31, "Ga 4p": 12, "Sn 5p": 8, "Te 5s": 6, "the rest": 5}}, "ground_state": {"method": "r²SCAN+rVV10", "program": "our DFT code", "energy_above_hull_meV_per_atom": 0, "magnetic_order": "none"}, "notes_on_the_results": {"notes": ["Part of Ga 4p lies far down, among the s bands, which pull its lower mark down to −11.6 eV, and can pull its centre too, which comes out at −5.05 eV, so neither is given as a value.", "Part of Sn 5p lies far down, among the s bands, which pull its lower mark down to −9.4 eV, and can pull its centre too, which comes out at −3.15 eV, so neither is given as a value.", "The remaining notes are on the crystal's structure and ground state.", "The ground state's band edges weren't searched for again with spin–orbit coupling, so its gap with that may be too wide."]}, "run_times": {"this_property": ["Our DFT code, r²SCAN+rVV10 single point with density of states (34 atoms, 3×3×3 k-mesh, 6×6×6 k-mesh for the density of states): 8.1 min on 16 vCPUs (AMD EPYC)."]}}